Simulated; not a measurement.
{"material": "amorphous Ge₄₁Sb₇Se₂₈S₂₄", "family": "infrared chalcogenide glasses", "design": {"base": "Ge", "second": "S", "second_percent": 24, "third": "Sb", "third_percent": 7, "fourth": "Se", "fourth_percent": 28}, "nominal_atomic_percent": {"Ge": 41.0, "S": 24.0, "Sb": 7.0, "Se": 28.0}, "method": "One cell of this glass, which learned potentials quenched from the melt and DFT then relaxed. One cell's values scatter about the glass's. The melts were cooled under a load, which was chosen to bring six trial glasses near their measured densities. So fast a quench leaves more disorder than a real glass has, and the composition may really crystallise or unmix. VASP then calculated the cells in r²SCAN+rVV10 at one k-point, without spin. A cell counts as relaxed if no force is over 0.15 eV/Å. A learned potential proposes how the ions follow a strain or a field, and directions in which it slides are pinned. That can leave one cell's modulus a fifth too high. The moduli are Voigt's averages, an upper bound. Neighbours are counted within 0.4 Å of the sum of their covalent radii but not across four-membered rings, and their means are over the atoms. The mean bond length averages each kind of bond's median. The formation energy is from the elements' crystals and molecules, whose runs had their own cutoff and k-meshes, with no correction. The electrons' responses are plain r²SCAN's. The spectrum is of independent electrons on a finer mesh, with the empty bands raised by HSE06's shift. Tauc's line is fitted where α is 100,000 to 400,000 per cm. The index is at 1550 nm, from that spectrum alone. The index leaves out the defects' absorption, below the Tauc gap or under 0.25 eV in r²SCAN. A nearly gapless cell's index can be a fifth from the others'.", "check_against_measurements": {"summary": "Against measurements on chalcogenide films and glasses, this method's mean error, and its root-mean-square error in a change, were: density 3% low and 4% (32 cases, and 1 with no value); Young's modulus 14% low and 20% (32 cases); index 7% high and 11% (18 cases); dielectric constant κ 4% high and 24% (8 cases, and 2 with no value); Tauc gap 22% low and 29% (27 cases). Over amorphous materials of all sorts, they were 1% high and 2% for 50 bond lengths, and 1% high and 13% for 53 coordination numbers. Between like materials the Tauc gap did no better than predicting no change. There were too few cases to judge dielectric constant κ. No formation energy or thermal conductivity was compared.", "properties": {"density": {"bar": "met", "least_change_taken_as_resolved": "10%"}, "Young's modulus": {"bar": "missed, with an error in a change of 20%, against a bar of 13% and 44% for predicting no change", "least_change_taken_as_resolved": "22%"}, "refractive index": {"bar": "missed, with an error in a change of 11%, against a bar of 3.5% and 22% for predicting no change", "least_change_taken_as_resolved": "13%"}, "mean bond length": {"bar": "missed, with an error in a change of 2.7% among films, against a bar of 2% and 22% for predicting no change", "least_change_taken_as_resolved": "4%"}, "mean coordination number": {"bar": "missed, with an error in a change of 13% (15% among films), against a bar of 10% and 69% for predicting no change", "least_change_taken_as_resolved": "17%"}}, "failed": {"Tauc gap, between like materials": "an error in a change of 29%, against a bar of 9% and 24% for predicting no change"}}, "atoms_in_the_cell": {"Ge": 41, "S": 24, "Sb": 8, "Se": 28}, "density_g_per_cm3": 4.365, "youngs_modulus_gpa": 24.569, "mean_coordination": 2.95, "mean_bond_length_angstrom": 2.465, "formation_energy_ev_per_atom": -0.143, "bulk_modulus_gpa": 21.731, "shear_modulus_gpa": 9.366, "failures": [], "structure_from_the_learned_potential": {"cubic_cell_side_angstrom": 13.727, "positions_angstrom": {"Ge": [[2.42, 11.265, 9.751], [9.48, 2.803, 5.034], [7.284, 6.947, 5.104], [10.097, 10.825, 7.892], [13.061, 7.025, 11.966], [10.292, 13.337, 13.266], [5.249, 6.313, 3.951], [12.028, 0.053, 2.401], [8.548, 7.973, 0.191], [12.276, 8.981, 13.451], [8.744, 2.954, 7.465], [12.101, 7.047, 2.945], [5.873, 5.756, 13.608], [0.944, 8.123, 8.899], [9.584, 5.253, 10.267], [7.049, 5.733, 7.296], [3.5, 4.067, 1.967], [2.388, 6.163, 0.961], [0.406, 6.074, 6.205], [5.418, 10.888, 7.524], [0.082, 11.807, 13.153], [13.652, 1.659, 1.179], [8.535, 0.568, 4.596], [2.208, 1.885, 2.268], [3.369, 7.366, 5.138], [6.069, 5.269, 9.685], [10.408, 12.817, 3.999], [5.304, 7.282, 1.74], [3.478, 13.352, 2.355], [10.754, 8.957, 9.716], [0.461, 13.135, 4.078], [11.332, 10.023, 4.697], [3.819, 12.727, 4.826], [6.871, 13.27, 0.936], [6.094, 13.322, 7.61], [12.928, 3.621, 3.932], [12.057, 4.241, 9.719], [12.997, 12.439, 10.689], [8.633, 4.123, 3.018], [1.642, 9.545, 4.696], [8.389, 9.377, 11.825]], "S": [[7.656, 4.072, 10.706], [11.596, 1.899, 4.768], [10.748, 9.949, 11.844], [12.415, 7.375, 9.606], [12.228, 5.171, 5.606], [1.478, 7.787, 11.659], [1.949, 5.568, 4.716], [11.499, 2.036, 10.38], [4.302, 3.844, 9.587], [3.264, 8.182, 1.463], [10.122, 1.163, 1.384], [9.077, 6.162, 4.086], [6.624, 3.621, 6.654], [11.625, 11.971, 5.834], [5.839, 11.622, 11.207], [10.656, 8.089, 1.133], [8.926, 7.59, 10.237], [11.007, 12.596, 9.478], [1.753, 1.411, 4.406], [11.854, 12.057, 0.787], [4.864, 12.173, 0.878], [7.118, 9.486, 7.938], [0.225, 8.317, 6.471], [1.11, 5.305, 8.226]], "Sb": [[7.937, 9.531, 5.547], [7.716, 13.177, 11.043], [11.21, 0.981, 8.115], [0.539, 1.05, 10.018], [3.326, 4.321, 7.363], [4.096, 13.128, 12.044], [2.667, 5.634, 11.999], [11.464, 2.997, 0.125]], "Se": [[0.03, 6.217, 1.175], [1.736, 11.934, 5.909], [0.214, 10.841, 9.031], [13.681, 1.067, 7.473], [8.511, 11.712, 0.324], [6.419, 1.054, 9.423], [4.812, 3.62, 13.677], [8.233, 5.614, 0.034], [1.636, 11.862, 2.208], [3.675, 9.648, 8.6], [2.717, 10.915, 12.081], [13.159, 9.567, 3.299], [4.677, 0.798, 6.163], [13.274, 4.604, 11.87], [0.887, 0.454, 13.062], [2.989, 13.527, 9.417], [6.921, 8.983, 1.678], [10.397, 8.515, 6.274], [11.06, 4.486, 2.248], [9.503, 5.345, 7.802], [7.011, 1.158, 12.903], [5.085, 10.649, 5.145], [9.684, 10.69, 3.147], [5.085, 3.957, 3.759], [6.609, 0.434, 3.134], [8.221, 12.967, 6.605], [5.165, 6.842, 11.543], [4.326, 6.69, 7.332]]}}, "structure_relaxed_by_dft": {"cubic_cell_side_angstrom": 13.816, "positions_angstrom": {"Ge": [[2.362, 11.276, 9.795], [9.219, 2.912, 5.2], [7.253, 6.888, 5.311], [10.181, 11.479, 7.616], [13.213, 7.099, 12.108], [10.627, 13.497, 13.409], [5.233, 6.262, 4.087], [12.475, 0.022, 2.518], [8.64, 8.113, 0.276], [12.375, 9.113, 13.493], [8.514, 2.801, 7.665], [12.223, 7.241, 3.02], [5.931, 5.866, 13.802], [0.97, 8.088, 9.009], [9.62, 5.188, 10.377], [6.961, 5.712, 7.516], [3.439, 4.084, 2.026], [2.433, 6.255, 1.107], [0.378, 6.001, 6.333], [5.45, 10.831, 7.627], [0.257, 12.114, 13.432], [13.535, 1.995, 1.241], [8.524, 0.614, 4.535], [2.207, 1.855, 1.795], [3.292, 7.271, 5.223], [6.071, 5.241, 9.924], [10.611, 13.239, 3.992], [5.413, 7.356, 1.89], [3.82, 13.489, 2.088], [10.857, 8.964, 9.629], [0.78, 13.129, 3.654], [11.294, 10.262, 4.604], [3.864, 12.598, 4.668], [7.072, 13.2, 0.74], [6.036, 13.276, 7.651], [12.848, 3.554, 4.164], [12.218, 4.366, 10.019], [12.917, 12.626, 10.66], [8.544, 4.16, 3.067], [1.566, 9.41, 4.844], [8.56, 9.375, 11.877]], "S": [[7.671, 4.023, 10.909], [11.353, 1.986, 5.067], [10.882, 10.004, 11.857], [12.561, 7.349, 9.763], [12.242, 5.179, 5.804], [1.554, 7.865, 11.785], [1.903, 5.424, 4.845], [11.932, 2.076, 10.552], [4.261, 3.864, 9.844], [3.35, 8.264, 1.64], [9.925, 1.106, 1.384], [9.018, 6.195, 4.186], [6.381, 3.635, 6.855], [11.745, 12.172, 5.835], [6.065, 11.621, 11.065], [10.784, 8.242, 1.155], [9.044, 7.516, 10.338], [11.06, 13.099, 9.168], [1.905, 1.278, 4.034], [12.114, 12.178, 0.991], [5.104, 12.112, 0.531], [7.275, 9.565, 7.975], [0.171, 8.267, 6.565], [1.118, 5.322, 8.381]], "Sb": [[7.918, 9.475, 5.534], [7.889, 13.267, 11.046], [11.451, 1.577, 8.127], [0.694, 1.076, 10.004], [3.37, 4.262, 7.561], [4.321, 13.157, 11.875], [2.692, 5.685, 12.187], [11.158, 2.997, 0.331]], "Se": [[0.075, 6.33, 1.307], [1.578, 12.045, 5.687], [0.156, 10.822, 9.116], [0.067, 1.307, 7.451], [8.757, 11.768, 13.765], [6.365, 0.963, 9.432], [4.854, 3.745, 0.015], [8.292, 5.758, 0.038], [1.898, 11.904, 1.826], [3.746, 9.63, 8.791], [2.827, 11.028, 12.104], [13.205, 9.688, 3.314], [4.738, 0.59, 6.054], [13.4, 4.668, 12.173], [0.372, 0.736, 13.05], [3.032, 13.454, 9.262], [7.037, 9.086, 1.829], [10.42, 8.627, 6.057], [11.022, 4.483, 2.47], [9.444, 5.197, 7.91], [7.062, 1.124, 12.926], [4.948, 10.467, 5.309], [9.658, 11.121, 3.176], [5.019, 3.893, 3.843], [6.759, 13.581, 3.084], [8.251, 12.99, 6.565], [5.161, 6.925, 11.727], [4.277, 6.675, 7.469]]}}, "run_times": ["melt and quench on a learned NEP in LAMMPS, and an anneal on PET-MAD-S 1.6, 6 runs (99 to 101 atoms): 800 to 1,356 s each on 4 vCPUs (AMD EPYC, Intel Xeon).", "r²SCAN+rVV10 relaxation in VASP, 6 runs (99 to 101 atoms): 554 to 1,254 s each on 16 vCPUs (AMD EPYC, Intel Xeon).", "r²SCAN response to a field in VASP, 4 runs (99 to 101 atoms): 1,728 to 3,029 s each on 16 vCPUs (AMD EPYC, Intel Xeon).", "r²SCAN+rVV10 force constants in VASP, 4 runs (99 to 101 atoms): 380 to 750 s each on 16 vCPUs (AMD EPYC, Intel Xeon).", "r²SCAN+rVV10 elastic constants in VASP, 6 runs (99 to 101 atoms): 698 to 1,642 s each on 16 vCPUs (AMD EPYC, Intel Xeon).", "HSE06 levels in VASP, 4 runs (99 to 101 atoms): 178 to 205 s each on 16 vCPUs (AMD EPYC, Intel Xeon).", "r²SCAN optical spectrum in VASP, 4 runs (99 to 101 atoms): 604 to 775 s each on 16 vCPUs (AMD EPYC)."]}